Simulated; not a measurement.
{"formula": "MgTa3B8", "space_group": "P6/mmm", "property": "plasma frequency and Fermi velocity", "method": {"name": "r²SCAN", "program": "The DFT code and BoltzTraP2 26.3.1", "known_error": "In our tests on 28 metals, its plasma frequencies missed the measured ones by 13% in the median and were mostly too high, most of all in the magnets Fe and FeSn, at 1.7 and 2.6 times the measured."}, "notes": ["BoltzTraP2 interpolated the bands from 364 irreducible k-points. The sums over the Fermi surface are at 300 K, without spin–orbit coupling. The plasma frequency is Drude's, unscreened. All electrons are taken to have one mean free path λ, which isn't calculated. Correlations that make electrons heavier are left out."], "values": {"plasma_frequency_eV": 5.15, "rms_fermi_velocity_1e5_m_per_s": 6.05, "resistivity_times_mean_free_path_1e-16_ohm_m2": 12.4, "lowest_plasma_frequency_eV": 4.15, "highest_plasma_frequency_eV": 5.58, "resistivity_times_mean_free_path_along_best_axis_1e-16_ohm_m2": 10.5, "resistivity_times_mean_free_path_along_worst_axis_1e-16_ohm_m2": 19.9}, "structure": {"cell": {"a": 3.074, "c": 13.558}, "sites": [["Mg", "1a", 0, 0, 0], ["Ta", "1b", 0, 0, 0.5], ["Ta", "2e", 0, 0, 0.2588], ["B", "4h", "1/3", "2/3", 0.1316], ["B", "4h", "1/3", "2/3", 0.3783]], "relaxed_in": "r²SCAN", "starting_structure": "a calculated one, made by putting other elements into a structure from the Materials Project or the Crystallography Open Database and relaxing it with the learned potential PET-OMat"}, "ground_state": {"method": "r²SCAN", "program": "dft", "energy_above_hull_meV_per_atom": 81, "magnetic_order": "none"}, "notes_on_the_results": {"notes": ["The plasma frequency is 5.58 eV in the ab plane and 4.15 along c, with a root mean square of 5.15. On their own k-mesh, these sums have 0.26 states per eV and atom at the Fermi level.", "The resistivity times λ is 10.5 × 10⁻¹⁶ Ω m² in the ab plane and 19.9 along c, with a harmonic mean of 12.4."]}, "run_times": {"this_property": ["r²SCAN single point with band energies (12 atoms, 507 k-points, bands at 81 k-points): 12 s on 4 vCPUs (AMD EPYC).", "r²SCAN single point with band energies, 4 runs (12 atoms, 507 k-points): from 8 s to 14 s (both of those: bands at 320 k-points) on 16 vCPUs (AMD EPYC), summing to 43 s.", "BoltzTraP2, band interpolation and Boltzmann transport, 3 runs (12 atoms, 6 bands): from 9 s (81 irreducible k-points) to 11 s (364 irreducible k-points) on 4 vCPUs (AMD EPYC), summing to 29 s.", "Together these used 14 vCPU-minutes."]}}